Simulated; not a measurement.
{"formula": "OsAs2", "space_group": "Pnnm", "property": "electronic permittivity and Born charges", "method": {"name": "HSE06 perturbation theory, with the ions held, on the structure from r²SCAN", "program": "dft", "known_error": "In our tests of HSE06 on 19 crystals without moments, the electronic permittivity was typically 2% from the measured one, and at worst 35% too low."}, "notes": ["Those differ slightly, which adds to the error of any difference between the runs, and can by itself fail a check.", "The indices and the reflectance, at normal incidence, hold well below the gap and above the vibrations, and the polarisability is by Clausius and Mossotti's relation. A single permittivity is a mean over directions, and the single index and the reflectance follow from the mean electronic permittivity. The principal indices are listed lowest first, and the birefringence is their spread.", "Tensors have x along a and y in the plane of a and b, and a Born tensor is that of the atom at its site's listed position, with a row for each direction of the field.", "The structure's stability wasn't tested in HSE06.", "The values leave out spin–orbit coupling."], "caution": "Some of these results are doubtful; see the notes after them.", "values": {"electronic_permittivity": 15.6, "refractive_index": 3.94, "principal_refractive_indices": [3.696, 3.979, 4.146], "birefringence": 0.45, "reflectance_below_the_gap": 0.355, "electronic_polarisability_Å3_per_formula_unit": 10.1, "electronic_permittivity_tensor": [[15.8, 0, 0], [0, 17.2, 0], [0, 0, 13.7]], "born_charges_e": [{"site": "Os", "mean": -6.27, "tensor": [[-6.41, 0.44, 0], [1.03, -5.38, 0], [0, 0, -7.0]]}, {"site": "As", "mean": 3.13, "tensor": [[3.21, 0.2, 0], [0, 2.69, 0], [0, 0, 3.5]]}]}, "structure": {"cell": {"a": 5.42, "b": 6.208, "c": 3.041}, "sites": [["Os", "2a", 0, 0, 0], ["As", "4g", 0.171, 0.3664, 0]], "relaxed_in": "r²SCAN", "starting_structure": "a measured one from the Crystallography Open Database"}, "ground_state": {"method": "r²SCAN", "program": "dft", "energy_above_hull_meV_per_atom": 0, "magnetic_order": "none"}, "notes_on_the_results": {"notes": ["The field's first k-mesh was too coarse, so HSE06's response is from a finer one.", "Where the gap without exact exchange is narrow or closed, as it is here, HSE06's electronic permittivity can be far off.", "The remaining notes are on the crystal's structure and ground state.", "At its size, the gap in r²SCAN is typically 20 to 40% too narrow, by our tests, and can be under half the real one."]}, "run_times": {"this_property": ["HSE06 single point (6 atoms, 72 k-points): 14 s on 16 vCPUs (AMD EPYC).", "HSE06 DFPT permittivity and Born charges with their ground state (6 atoms, 72 k-points): 6.8 min on 16 vCPUs (AMD EPYC).", "r²SCAN DFPT permittivity and Born charges with their ground state (6 atoms, 72 k-points): 84 s on 4 vCPUs (AMD EPYC).", "r²SCAN DFPT permittivity and Born charges with their ground state (6 atoms, 224 k-points, further k-points of its own for the field's response): 44 s on 16 vCPUs (Intel Xeon).", "HSE06 DFPT permittivity and Born charges with their ground state (6 atoms, 448 k-points, further k-points of its own for the field's response): 1.9 min on 32 vCPUs (AMD EPYC).", "Together these used 3.2 vCPU-hours."]}}